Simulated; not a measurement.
{"step": "Ru(cymene)(chd)* → Ru(chd)* + cymene*", "abbreviations": {"cymene": "p-cymene, C10H14", "chd": "1,3-cyclohexadiene, C6H8"}, "face": "Ru(0001)", "about": "Part of a network of reactions for the thermal atomic layer deposition of Ru on itself. The slab was cut from the crystal at rev-vdW-DF2's lattice (a = 2.711, c = 4.276 Å), and is 6.4 Å thick, with its lowest 50% of atoms held. In rev-vdW-DF2's tests of this slab with Cl, CO and an adatom, a finer k-mesh than the energies' moved an energy of adsorption by up to 0.01 eV (0.5%), a wider cell (where the site was the same) by 0.01 eV (0.6%), and more held layers by 0.07 eV (3.3%), where the percentages are of those energies' mean size.", "method": "Plane-wave PAW DFT in our DFT code. rev-vdW-DF2 made the structures and vibrations, from starts that learned potentials proposed, and r²SCAN+rVV10, optB88-vdW and RPBE are single points on those structures. optB88-vdW is close kin to rev-vdW-DF2, so their agreement shows little, and RPBE has no dispersion, so it binds large fragments too weakly. A star marks what is adsorbed. Each fragment is alone in its cell on a clean face, where a film that grows is crowded and rough. Energies are electronic, with no zero-point energy unless they say so. The slab is Ru100, with its lowest 50 atoms held, in a cell of 1.59 nm² by 27.5 Å, with a dipole correction. Its k-mesh is 2×2 shifted for structures and 3×3 shifted for energies, which are extrapolated from a Gaussian smearing of 0.2 eV. Each energy had a search for lower electronic states. rev-vdW-DF2's also tested for a magnet, and the other methods have spin only where it found one. Wavenumbers are with the slab held still, so by the reduced mass the stretch of a bond to one of its atoms is too low, by up to about half where that atom is much the lighter. Reactants and products are each at their lowest found, and apart, from runs that aren't among those timed here. For a metal complex that any cycle doses, a whole silane, H2, O2, O3 and N2O, that is only among the forms in which it lands from the gas. Free molecules and solids were relaxed in rev-vdW-DF2 too, in cells and meshes of their own, and each method has one cutoff for them and the slab. Atoms count as bonded within 1.22 times the sum of their covalent radii plus 0.1 Å, and hollows of different stacking aren't told apart.", "search": "The learned potential PET-MAD began 32 scans, and refined the lowest, which it also tried at 24 other places. Another learned potential climbed from 32 copies of the lowest tops. DFT tried 4 of the lowest paths, and a lower one may exist. Moves between sites and conformers are taken to be faster than the step. One calculator jumped between all these structures, which is the likely cause of any warning on its trajectory's energy.", "known_errors": ["Against 15 barriers of small molecules on Ru, Rh, Ir and NiAl, derived from measurements (three are those of functionals that match molecular beams, one of them RPBE), the mean absolute error was 0.41 eV (46% of the mean size) in rev-vdW-DF2, 0.50 (55%) in r²SCAN+rVV10, 0.35 (39%) in optB88-vdW and 0.16 (18%) in RPBE. On average rev-vdW-DF2 put the 7 from the gas 0.56 eV (77%) too low, the 5 splittings on the surface 0.29 eV (31%) too low and the 3 recombinations 0.28 eV (22%) too high. In rev-vdW-DF2, 29 differences between them of over 0.2 eV (0.87 on average) were 58% off, and 86% had the right sign. So rev-vdW-DF2 missed our pass mark (0.2 eV and 25%, with differences under 50% off and 85% right in sign). RPBE met it. Trends between faces are barely tested. No measured case had a halogen, a precursor or a large ligand, or was on Mo or a silicide.", "In all 26 whole reactions that were checked against tabulated enthalpies (of metal halides, carbonyls and RuO₄), all four methods put the way from the gaseous precursor to the film too far uphill, by a mean 1.6 to 1.9 eV a molecule (47% to 57% of the mean size). Their spread doesn't show this error, and how it's shared among the steps is unknown.", "A random 162 steps were searched again on PET-MAD alone, about three times as hard and from another seed. In rev-vdW-DF2 its top was over 0.1 eV lower (about 14% of a typical barrier) in 24, and that much higher in 11. Only 10 of the lower ones were converged saddles that lead to the products, and those were at most 0.5 eV lower.", "As a test of the program alone, VASP made r²SCAN+rVV10 single points on the same structures for 1099 steps of smaller fragments without spin. Its barriers differed from our DFT code's by a mean 0.004 eV (0.6% of their mean size), and by at most 0.03."], "outcome": "On the lowest proposed path DFT couldn't converge this step's saddle, so the barrier is only an estimate, which may be too high or too low. The top is no stationary point: DFT relaxed it with its reacting coordinates held where PET-MAD's path was highest, and with springs on any other bond within the adsorbate that was about to part. Its distances from the slab were held too, as a first relaxation slid away from that point or was otherwise unsound. ", "reaction_energy_eV": {"rev-vdW-DF2": -2.61, "r²SCAN+rVV10": -2.8, "optB88-vdW": -2.56, "RPBE": -2.27, "range": "0.53 eV, 21% of their mean size (0.24 eV without RPBE)", "signs": "agree"}, "in_rev-vdW-DF2": {"apart": {"Ru(cymene)(chd)*": "C to 1 Ru (×3); H to 1 Ru", "Ru(chd)*": "Ru to 3 Ru", "cymene*": "C to 1 Ru (×5); H to 1 Ru"}, "at_the_top": {"bonds_to_the_slab_Å": {"C6–Ru(s)": [2.12], "C7–Ru(s)": [2.35], "C9–Ru(s)": [2.26], "C22–Ru(s)": [2.23], "C24–Ru(s)": [2.29, 2.5]}, "own_bonds_Å": {"C2–C6": 1.51, "C6–C7": 1.46, "C7–C9": 1.44, "C9–C11": 1.44, "C11–C12": 1.51, "C12–C14": 1.54, "C12–C18": 1.52, "Ru1–C22": 2.19, "C11–C22": 1.43, "Ru1–H23": 1.89, "C22–H23": 1.18, "C6–C24": 1.48, "C22–C24": 1.48, "Ru1–C26": 2.1, "Ru1–C28": 2.12, "C26–C28": 1.43, "Ru1–C30": 2.1, "C28–C30": 1.45, "C30–C32": 1.52, "C32–C35": 1.54, "Ru1–C38": 2.08, "C26–C38": 1.46, "C35–C38": 1.51}, "bader_charge_e": -0.38, "bader_charges_e": {"Ru1": 0.45, "C2": 0.03, "C6": -0.08, "C7": -0.13, "C9": -0.11, "C11": -0.04, "C12": 0.06, "C14": 0.02, "C18": -0.01, "C22": -0.28, "C24": -0.21, "C26": -0.11, "C28": -0.11, "C30": -0.09, "C32": 0.05, "C35": 0.03, "C38": -0.09}, "work_function_eV": {"clean": 5.29, "with_it": 4.08}, "d_band_centre_of_the_bonded_atoms_when_clean_eV": -1.46, "largest_move_of_a_slab_atom_Å": 0.1, "wavenumbers_cm-1": "35i 25 34 44 60 60 73 86 93 110 132 153 158 177 210 225 248 253 266 283 302 339 369 402 418 423 433 436 449 499 501 537 554 572 605 628 671 733 765 786 797 813 829 836 847 852 859 868 895 905 915 936 941 955 982 987 994 996 1004 1040 1043 1067 1069 1094 1097 1103 1115 1139 1172 1194 1200 1221 1233 1249 1261 1277 1294 1306 1329 1343 1348 1351 1355 1370 1370 1390 1395 1395 1401 1406 1415 1418 1426 1435 1440 2175 2623 2749 2776 2874 2878 2896 2898 2900 2913 2933 2939 2952 2965 2971 2984 2995 3002 3021 3055 3063 3076"}}, "notes": ["Ru(cymene)(chd)* is taken as it lands from the gas, with no full bond from its Ru to the slab. A form with one may be much lower, and may be the one in which it lands on another face.", "Whatever has over nine atoms other than H is in a wider cell than the rest. Each energy is taken against its own cell's clean slab.", "In RPBE the reactant lies above the free molecule at this structure, so that method's rates here mean little."], "run_times": ["a search for a fragment's poses with the learned potential PET-MAD (139 atoms): 688 s on 16 vCPUs (AMD EPYC).", "a search for a step's saddles with the learned potential PET-MAD (139 atoms): 3,392 s on 16 vCPUs (AMD EPYC).", "rev-vdW-DF2 search for a saddle and its ends in our DFT code, with the learned potential PET-MAD choosing the steps, 2 runs (139 atoms): 4,338 to 7,977 s each on 16 vCPUs (AMD EPYC).", "rev-vdW-DF2 relaxation of a slab in our DFT code (100 atoms): 82 s on 16 vCPUs (AMD EPYC).", "rev-vdW-DF2 single point on a slab in our DFT code, with a search for lower electronic states, 3 runs (100 to 139 atoms): 43 to 1,337 s each on 16 vCPUs (AMD EPYC).", "r²SCAN+rVV10 single point on a slab in our DFT code, with a search for lower electronic states, 2 runs (100 to 139 atoms): 330 to 630 s each on 16 vCPUs (AMD EPYC).", "optB88-vdW single point on a slab in our DFT code, with a search for lower electronic states, 2 runs (100 to 139 atoms): 94 to 200 s each on 16 vCPUs (AMD EPYC).", "RPBE single point on a slab in our DFT code, with a search for lower electronic states, 2 runs (100 to 139 atoms): 73 to 151 s each on 16 vCPUs (AMD EPYC).", "searches for saddles and their ends with a learned potential, and not DFT (139 atoms): 34 s on one shared H100.", "rev-vdW-DF2 relaxation of a held top in our DFT code, with the learned potential PET-MAD choosing the steps (139 atoms): 313 s on 16 vCPUs (AMD EPYC).", "rev-vdW-DF2 force constants of an adsorbate by finite differences in our DFT code, 7 runs (139 atoms): 1,897 to 2,937 s each on 16 vCPUs (AMD EPYC)."]}